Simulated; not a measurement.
{"formula": "C10H9Cl2NO3", "space_group": "P-1", "property": "spin–orbit splittings at the band edges", "method": {"name": "r²SCAN with spin–orbit coupling", "program": "dft", "known_error": "In our tests on 11 semiconductors with no atom heavier than tellurium, r²SCAN's split-off energies were typically 5% under the measured ones (in Carrier and Wei, arXiv:cond-mat/0403409), while its gaps are usually too narrow, and its spin splittings have had only one test against measurement (Sakano et al., arXiv:1205.3005)."}, "notes": ["The bands, and so the gap, were made self-consistent with spin–orbit coupling, with no atom moved.", "The crystal has an inversion, which with time reversal keeps every level twofold, so no band's spins are split.", "Coordinates of k are in the reciprocal axes of the conventional cell.", "The remaining notes are on the crystal's structure and ground state.", "In a crystal of molecules, the gap in r²SCAN+rVV10 was typically 35 to 45% narrower than by G₀W₀ in our tests."], "structure": {"cell": {"a": 4.811, "b": 8.6, "c": 13.258, "alpha": 72.91, "beta": 81.43, "gamma": 83.78}, "sites": [["C", "2i", 0.0528, 0.0177, 0.1727], ["C", "2i", 0.063, 0.2389, 0.4626], ["C", "2i", 0.0706, 0.176, 0.2979], ["C", "2i", 0.0948, 0.7617, 0.1169], ["C", "2i", 0.151, 0.7071, 0.7287], ["C", "2i", 0.1567, 0.6431, 0.5612], ["C", "2i", 0.1798, 0.1484, 0.3939], ["C", "2i", 0.2344, 0.915, 0.1103], ["C", "2i", 0.2568, 0.6181, 0.658], ["C", "2i", 0.282, 0.6495, 0.0646], ["H", "2i", 0.0302, 0.6926, 0.1991], ["H", "2i", 0.0997, 0.2112, 0.9204], ["H", "2i", 0.2322, 0.6829, 0.8038], ["H", "2i", 0.2436, 0.5729, 0.507], ["H", "2i", 0.2681, 0.9882, 0.0273], ["H", "2i", 0.2992, 0.4391, 0.039], ["H", "2i", 0.3509, 0.0568, 0.4143], ["H", "2i", 0.4078, 0.0602, 0.2242], ["H", "2i", 0.4418, 0.8853, 0.1374], ["O", "2i", 0.1713, 0.5117, 0.0769], ["O", "2i", 0.2048, 0.9641, 0.8274], ["O", "2i", 0.4848, 0.3158, 0.9851], ["N", "2i", 0.1948, 0.0848, 0.2286], ["Cl", "2i", 0.197, 0.2058, 0.5823], ["Cl", "2i", 0.479, 0.5348, 0.3065]], "relaxed_in": "r²SCAN+rVV10", "starting_structure": "a measured one from the Crystallography Open Database"}, "values": {"r²SCAN_gap_without_the_coupling_eV": 4.03, "r²SCAN_gap_with_the_coupling_eV": 4.03, "valence_top_at": "near k = (0.33, 0.21, −0.04)", "conduction_bottom_at": "zone-boundary point k = (0.5, 0, 0)", "valence_spin_splitting_meV": 0, "valence_spin_splitting_coefficient_α_eV_Å": 0, "conduction_spin_splitting_meV": 0, "conduction_spin_splitting_coefficient_α_eV_Å": 0}, "ground_state": {"method": "r²SCAN+rVV10", "program": "dft", "energy_above_hull_meV_per_atom": 227, "magnetic_order": "none"}, "notes_on_the_results": {"notes": ["Without the coupling, neither edge is a threefold level that lies clear of the other bands, so no split-off energy is given.", "The remaining notes are on the crystal's structure and ground state.", "Its volume ends 7% smaller than in the measured structure from which it began. The calculation leaves out thermal and zero-point expansion."]}, "run_times": {"this_property": ["r²SCAN single point, 2 runs (50 atoms): 12 s (24 k-points) and 26 s (96 k-points) on 16 vCPUs (Intel Xeon).", "r²SCAN single point with band energies, 2 runs (50 atoms, 24 k-points): 28 s (bands at 113 k-points) and 55 s (bands at 67 k-points) on 16 vCPUs (Intel Xeon).", "r²SCAN+SOC single point with band energies (50 atoms, 24 k-points, with a search for the band edges over many further k-points): 34 s on 16 vCPUs (Intel Xeon).", "Together these used 41 vCPU-minutes."]}}